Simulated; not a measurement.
{"series": "dissociative adsorption, as the crystal changes (reaction: H₂S(g) → SH* + H*; face: (001)-2×1; cover of the other sites: none; site: the two atoms of one dimer)", "what_changes": "the crystal", "about": "These values are gathered from the members' own records, and the series may have further members that aren't given here. A pair of members is compared in the methods that have both. The methods disagree on it if two put it in opposite orders, each by more than any stated margin, and it's otherwise too close to tell if one is within that margin. Signs are counted likewise. A percentage is null where the mean size is within the margin. Agreement between methods doesn't show that they're right.", "quantities": [{"quantity": "the barrier from the lowest earlier minimum on the surface to the saddle, in eV", "methods_and_checks": ["Plane-wave PAW DFT on slabs in the DFT code, with no zero-point terms. A learned potential proposed the structures, r²SCAN+rVV10 converged them, and any other method is a single point on those. This sort of step missed our check against measurements. Against 3 measured activation energies of hydrides' and HCl's sticking on Si(001) and Ge(001), with zero-point terms added and the lowest of our mechanisms for each, r²SCAN+rVV10 was off by 0.33 eV on average (98% of their mean size), and too low in each. On the same structures the error was 0.26 eV (77%) in HSE06-D3(BJ), 0.21 eV (62%) in rev-vdW-DF2, 0.19 eV (57%) in RPBE. An apparent activation energy of sticking is only a rough measure of the saddle's energy from the gas. RPBE has no dispersion term, so can put a state that dispersion binds, as it does a large adsorbed molecule, far too high. The methods' agreement is therefore also counted without it."], "members": [{"member": "Ge, at the two atoms of one dimer (bare Ge and bare Ge)", "r²SCAN+rVV10": 0.32, "HSE06-D3(BJ)": 0.42, "rev-vdW-DF2": 0.38, "RPBE": 0.38}, {"member": "Si, at the two atoms of one dimer (bare Si and bare Si)", "r²SCAN+rVV10": 0.2, "HSE06-D3(BJ)": 0.24, "rev-vdW-DF2": 0.2, "RPBE": 0.18}], "agreement": {"margin": 0.03, "all methods but RPBE": {"on_each_member's_sign": {"agree": 2, "disagree": 0}, "on_each_pair's_order": {"agree": 1, "disagree": 0}}, "all methods": {"on_each_member's_sign": {"agree": 2, "disagree": 0}, "on_each_pair's_order": {"agree": 1, "disagree": 0}}, "HSE06-D3(BJ) against r²SCAN+rVV10": {"on_each_member's_sign": {"agree": 2, "disagree": 0}, "on_each_pair's_order": {"agree": 1, "disagree": 0}, "mean_difference": 0.07, "mean_absolute_difference_as_percent_of_the_mean_size": 26.9, "mean_absolute_difference_in_changes_between_members_as_percent_of_their_mean_size": 50.0}, "rev-vdW-DF2 against r²SCAN+rVV10": {"on_each_member's_sign": {"agree": 2, "disagree": 0}, "on_each_pair's_order": {"agree": 1, "disagree": 0}, "mean_difference": 0.03, "mean_absolute_difference_as_percent_of_the_mean_size": 11.5, "mean_absolute_difference_in_changes_between_members_as_percent_of_their_mean_size": 50.0}, "RPBE against r²SCAN+rVV10": {"on_each_member's_sign": {"agree": 2, "disagree": 0}, "on_each_pair's_order": {"agree": 1, "disagree": 0}, "mean_difference": 0.02, "mean_absolute_difference_as_percent_of_the_mean_size": 15.4, "mean_absolute_difference_in_changes_between_members_as_percent_of_their_mean_size": 66.7}}}, {"quantity": "the largest rise on the whole way from the reactants to the products, any desorption included, in eV", "methods_and_checks": ["Plane-wave PAW DFT on slabs in the DFT code, with no zero-point terms. A learned potential proposed the structures, r²SCAN+rVV10 converged them, and any other method is a single point on those. This sort of step missed our check against measurements. Against 3 measured activation energies of hydrides' and HCl's sticking on Si(001) and Ge(001), with zero-point terms added and the lowest of our mechanisms for each, r²SCAN+rVV10 was off by 0.33 eV on average (98% of their mean size), and too low in each. On the same structures the error was 0.26 eV (77%) in HSE06-D3(BJ), 0.21 eV (62%) in rev-vdW-DF2, 0.19 eV (57%) in RPBE. An apparent activation energy of sticking is only a rough measure of the saddle's energy from the gas. RPBE has no dispersion term, so can put a state that dispersion binds, as it does a large adsorbed molecule, far too high. The methods' agreement is therefore also counted without it."], "members": [{"member": "Ge, at the two atoms of one dimer (bare Ge and bare Ge)", "r²SCAN+rVV10": 0.32, "HSE06-D3(BJ)": 0.42, "rev-vdW-DF2": 0.38, "RPBE": 0.38}, {"member": "Si, at the two atoms of one dimer (bare Si and bare Si)", "r²SCAN+rVV10": 0.2, "HSE06-D3(BJ)": 0.24, "rev-vdW-DF2": 0.2, "RPBE": 0.18}], "agreement": {"margin": 0.03, "all methods but RPBE": {"on_each_member's_sign": {"agree": 2, "disagree": 0}, "on_each_pair's_order": {"agree": 1, "disagree": 0}}, "all methods": {"on_each_member's_sign": {"agree": 2, "disagree": 0}, "on_each_pair's_order": {"agree": 1, "disagree": 0}}, "HSE06-D3(BJ) against r²SCAN+rVV10": {"on_each_member's_sign": {"agree": 2, "disagree": 0}, "on_each_pair's_order": {"agree": 1, "disagree": 0}, "mean_difference": 0.07, "mean_absolute_difference_as_percent_of_the_mean_size": 26.9, "mean_absolute_difference_in_changes_between_members_as_percent_of_their_mean_size": 50.0}, "rev-vdW-DF2 against r²SCAN+rVV10": {"on_each_member's_sign": {"agree": 2, "disagree": 0}, "on_each_pair's_order": {"agree": 1, "disagree": 0}, "mean_difference": 0.03, "mean_absolute_difference_as_percent_of_the_mean_size": 11.5, "mean_absolute_difference_in_changes_between_members_as_percent_of_their_mean_size": 50.0}, "RPBE against r²SCAN+rVV10": {"on_each_member's_sign": {"agree": 2, "disagree": 0}, "on_each_pair's_order": {"agree": 1, "disagree": 0}, "mean_difference": 0.02, "mean_absolute_difference_as_percent_of_the_mean_size": 15.4, "mean_absolute_difference_in_changes_between_members_as_percent_of_their_mean_size": 66.7}}}, {"quantity": "the saddle's energy from the gas, in eV", "methods_and_checks": ["Plane-wave PAW DFT on slabs in the DFT code, with no zero-point terms. A learned potential proposed the structures, r²SCAN+rVV10 converged them, and any other method is a single point on those. This sort of step missed our check against measurements. Against 3 measured activation energies of hydrides' and HCl's sticking on Si(001) and Ge(001), with zero-point terms added and the lowest of our mechanisms for each, r²SCAN+rVV10 was off by 0.33 eV on average (98% of their mean size), and too low in each. On the same structures the error was 0.26 eV (77%) in HSE06-D3(BJ), 0.21 eV (62%) in rev-vdW-DF2, 0.19 eV (57%) in RPBE. An apparent activation energy of sticking is only a rough measure of the saddle's energy from the gas. RPBE has no dispersion term, so can put a state that dispersion binds, as it does a large adsorbed molecule, far too high. The methods' agreement is therefore also counted without it."], "members": [{"member": "Ge, at the two atoms of one dimer (bare Ge and bare Ge)", "r²SCAN+rVV10": -0.47, "HSE06-D3(BJ)": -0.41, "rev-vdW-DF2": -0.29, "RPBE": 0.12}, {"member": "Si, at the two atoms of one dimer (bare Si and bare Si)", "r²SCAN+rVV10": -0.81, "HSE06-D3(BJ)": -0.85, "rev-vdW-DF2": -0.72, "RPBE": -0.32}], "agreement": {"margin": 0.03, "all methods but RPBE": {"on_each_member's_sign": {"agree": 2, "disagree": 0}, "on_each_pair's_order": {"agree": 1, "disagree": 0}}, "all methods": {"on_each_member's_sign": {"agree": 1, "disagree": 1}, "on_each_pair's_order": {"agree": 1, "disagree": 0}}, "HSE06-D3(BJ) against r²SCAN+rVV10": {"on_each_member's_sign": {"agree": 2, "disagree": 0}, "on_each_pair's_order": {"agree": 1, "disagree": 0}, "mean_difference": 0.01, "mean_absolute_difference_as_percent_of_the_mean_size": 7.8, "mean_absolute_difference_in_changes_between_members_as_percent_of_their_mean_size": 29.4}, "rev-vdW-DF2 against r²SCAN+rVV10": {"on_each_member's_sign": {"agree": 2, "disagree": 0}, "on_each_pair's_order": {"agree": 1, "disagree": 0}, "mean_difference": 0.135, "mean_absolute_difference_as_percent_of_the_mean_size": 21.1, "mean_absolute_difference_in_changes_between_members_as_percent_of_their_mean_size": 26.5}, "RPBE against r²SCAN+rVV10": {"on_each_member's_sign": {"agree": 1, "disagree": 1}, "on_each_pair's_order": {"agree": 1, "disagree": 0}, "mean_difference": 0.54, "mean_absolute_difference_as_percent_of_the_mean_size": 84.4, "mean_absolute_difference_in_changes_between_members_as_percent_of_their_mean_size": 29.4}}}, {"quantity": "the adsorption energy, in eV", "methods_and_checks": ["Plane-wave PAW DFT on slabs in the DFT code, with no zero-point terms. A learned potential proposed the structures, r²SCAN+rVV10 converged them, and any other method is a single point on those. This sort of step missed our check against measurements. Against 3 measured activation energies of hydrides' and HCl's sticking on Si(001) and Ge(001), with zero-point terms added and the lowest of our mechanisms for each, r²SCAN+rVV10 was off by 0.33 eV on average (98% of their mean size), and too low in each. On the same structures the error was 0.26 eV (77%) in HSE06-D3(BJ), 0.21 eV (62%) in rev-vdW-DF2, 0.19 eV (57%) in RPBE. An apparent activation energy of sticking is only a rough measure of the saddle's energy from the gas. RPBE has no dispersion term, so can put a state that dispersion binds, as it does a large adsorbed molecule, far too high. The methods' agreement is therefore also counted without it."], "members": [{"member": "Ge, at the two atoms of one dimer (bare Ge and bare Ge)", "r²SCAN+rVV10": -0.79, "HSE06-D3(BJ)": -0.83, "rev-vdW-DF2": -0.66, "RPBE": -0.26}, {"member": "Si, at the two atoms of one dimer (bare Si and bare Si)", "r²SCAN+rVV10": -1.01, "HSE06-D3(BJ)": -1.09, "rev-vdW-DF2": -0.93, "RPBE": -0.5}], "agreement": {"margin": 0.03, "all methods but RPBE": {"on_each_member's_sign": {"agree": 2, "disagree": 0}, "on_each_pair's_order": {"agree": 1, "disagree": 0}}, "all methods": {"on_each_member's_sign": {"agree": 2, "disagree": 0}, "on_each_pair's_order": {"agree": 1, "disagree": 0}}, "HSE06-D3(BJ) against r²SCAN+rVV10": {"on_each_member's_sign": {"agree": 2, "disagree": 0}, "on_each_pair's_order": {"agree": 1, "disagree": 0}, "mean_difference": -0.06, "mean_absolute_difference_as_percent_of_the_mean_size": 6.7, "mean_absolute_difference_in_changes_between_members_as_percent_of_their_mean_size": 18.2}, "rev-vdW-DF2 against r²SCAN+rVV10": {"on_each_member's_sign": {"agree": 2, "disagree": 0}, "on_each_pair's_order": {"agree": 1, "disagree": 0}, "mean_difference": 0.105, "mean_absolute_difference_as_percent_of_the_mean_size": 11.7, "mean_absolute_difference_in_changes_between_members_as_percent_of_their_mean_size": 22.7}, "RPBE against r²SCAN+rVV10": {"on_each_member's_sign": {"agree": 2, "disagree": 0}, "on_each_pair's_order": {"agree": 1, "disagree": 0}, "mean_difference": 0.52, "mean_absolute_difference_as_percent_of_the_mean_size": 57.8, "mean_absolute_difference_in_changes_between_members_as_percent_of_their_mean_size": 9.1}}}, {"quantity": "the reaction energy, in eV", "methods_and_checks": ["Plane-wave PAW DFT on slabs in the DFT code, with no zero-point terms. A learned potential proposed the structures, r²SCAN+rVV10 converged them, and any other method is a single point on those. This sort of step missed our check against measurements. Against 3 measured activation energies of hydrides' and HCl's sticking on Si(001) and Ge(001), with zero-point terms added and the lowest of our mechanisms for each, r²SCAN+rVV10 was off by 0.33 eV on average (98% of their mean size), and too low in each. On the same structures the error was 0.26 eV (77%) in HSE06-D3(BJ), 0.21 eV (62%) in rev-vdW-DF2, 0.19 eV (57%) in RPBE. An apparent activation energy of sticking is only a rough measure of the saddle's energy from the gas. RPBE has no dispersion term, so can put a state that dispersion binds, as it does a large adsorbed molecule, far too high. The methods' agreement is therefore also counted without it."], "members": [{"member": "Ge, at the two atoms of one dimer (bare Ge and bare Ge)", "r²SCAN+rVV10": -1.73, "HSE06-D3(BJ)": -1.73, "rev-vdW-DF2": -1.37, "RPBE": -1.02}, {"member": "Si, at the two atoms of one dimer (bare Si and bare Si)", "r²SCAN+rVV10": -2.66, "HSE06-D3(BJ)": -2.65, "rev-vdW-DF2": -2.41, "RPBE": -2.02}], "agreement": {"margin": 0.03, "all methods but RPBE": {"on_each_member's_sign": {"agree": 2, "disagree": 0}, "on_each_pair's_order": {"agree": 1, "disagree": 0}}, "all methods": {"on_each_member's_sign": {"agree": 2, "disagree": 0}, "on_each_pair's_order": {"agree": 1, "disagree": 0}}, "HSE06-D3(BJ) against r²SCAN+rVV10": {"on_each_member's_sign": {"agree": 2, "disagree": 0}, "on_each_pair's_order": {"agree": 1, "disagree": 0}, "mean_difference": 0.005, "mean_absolute_difference_as_percent_of_the_mean_size": 0.2, "mean_absolute_difference_in_changes_between_members_as_percent_of_their_mean_size": 1.1}, "rev-vdW-DF2 against r²SCAN+rVV10": {"on_each_member's_sign": {"agree": 2, "disagree": 0}, "on_each_pair's_order": {"agree": 1, "disagree": 0}, "mean_difference": 0.305, "mean_absolute_difference_as_percent_of_the_mean_size": 13.9, "mean_absolute_difference_in_changes_between_members_as_percent_of_their_mean_size": 11.8}, "RPBE against r²SCAN+rVV10": {"on_each_member's_sign": {"agree": 2, "disagree": 0}, "on_each_pair's_order": {"agree": 1, "disagree": 0}, "mean_difference": 0.675, "mean_absolute_difference_as_percent_of_the_mean_size": 30.8, "mean_absolute_difference_in_changes_between_members_as_percent_of_their_mean_size": 7.5}}}]}